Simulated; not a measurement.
{"formula": "Cs2SrMgAs2", "space_group": "P-4m2", "property": "band gap", "method": {"name": "HSE06, without phonons or spin–orbit coupling, but for the values that name the coupling", "program": "dft", "known_error": "In our tests on 150 semiconductors to which it gave 1 to 4 eV, HSE06 missed the measured gap by 0.3 eV on average, and was up to about 1 eV too narrow in ionic ones."}, "values": {"band_gap_eV": 1.66, "gap_type": "indirect", "valence_top_at": "A", "conduction_bottom_at": "Γ", "least_direct_gap_eV": 1.88, "least_direct_gap_at": "Γ", "band_gap_with_spin_orbit_eV": 1.66}, "structure": {"cell": {"a": 5.029, "c": 8.374}, "sites": [["Cs", "2g", 0, 0.5, 0.3683], ["Sr", "1a", 0, 0, 0], ["Mg", "1b", 0.5, 0.5, 0], ["As", "2g", 0, 0.5, 0.8134]], "relaxed_in": "r²SCAN+rVV10", "starting_structure": "a calculated one from the Open Quantum Materials Database"}, "ground_state": {"method": "r²SCAN+rVV10", "program": "dft", "energy_above_hull_meV_per_atom": 57, "band_gap_eV": 1.32, "magnetic_order": "none"}, "notes_on_the_results": {"notes": ["Spin–orbit coupling doesn't change the gap in r²SCAN on this structure, and so is taken not to change HSE06's."]}, "run_times": {"this_property": ["HSE06 single point with band energies (6 atoms, 64 k-points, bands at 1 k-point): 15 s on 16 vCPUs (Intel Xeon).", "r²SCAN single point, 2 runs (6 atoms): 10 s (75 k-points) and 13 s (192 k-points) on 4 vCPUs (Intel Xeon).", "r²SCAN single point with band energies, 2 runs (6 atoms, 75 k-points): 8 s (bands at 6 k-points) and 14 s (bands at 40 k-points) on 4 vCPUs (Intel Xeon).", "r²SCAN+SOC single point with band energies (6 atoms, 75 k-points, with a search for the band edges over many further k-points): 17 s on 16 vCPUs (AMD EPYC).", "Together these used 12 vCPU-minutes.", "Of these, the runs added for a study of the band edges with spin–orbit coupling (methods run: r²SCAN, r²SCAN+SOC) used 7.5 vCPU-minutes.", "A calculation may also rest on runs that weren't added for it."]}}